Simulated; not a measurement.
{"formula": "NpIr2Si2", "space_group": "P4/nmm", "property": "magnetic ground state among collinear orders", "method": {"name": "r²SCAN", "program": "dft", "known_error": "On compounds of Ce, Yb and the actinides in our tests, it told rightly whether a magnet has a net moment or is an antiferromagnet in 29 of 41, and gave moments to 30 of 43 that have no magnetic order."}, "notes": ["The moments are spins alone, and a site's is that within a sphere whose radius is about 0.4 of its atom's shortest bond.", "A label such as Ir2 counts that element's sites, in the structure's order.", "The values with spin–orbit coupling rest on a further run, with no atom moved and the spins started along c. All the others leave it out.", "A real form can lie above another if it is made at high pressure or temperature. DFT can also misrank two forms, as r²SCAN puts rutile above anatase, and hcp Co above bcc.", "A partly filled 5f shell has several states in r²SCAN, and a calculation can end in one that is up to 0.1 eV per atom above the lowest, with another gap and another ranking of the magnetic orders. In our tests, r²SCAN's volumes for metals with moments on uranium, plutonium or americium ran from 6% too small to 15% too large.", "The moments on neptunium are the spins alone, without the orbital moment, which opposes the spin and is usually as large or larger. The real moments on neptunium, and their order, may be quite different, and in many such metals they vanish.", "DFT can miss strong correlation in the 5f bands of neptunium, so the real states at the Fermi level may be quite different.", "r²SCAN can give a metal moments that are too large, or that the real one lacks, and can choose the wrong order."], "caution": "Some of these results are doubtful; see the notes after them.", "structure": {"origin_choice": 2, "cell": {"a": 4.143, "c": 9.844}, "sites": [["Np", "2c", 0.25, 0.25, 0.2563], ["Ir", "2a", 0.75, 0.25, 0], ["Ir", "2c", 0.25, 0.25, 0.6277], ["Si", "2b", 0.75, 0.25, 0.5], ["Si", "2c", 0.25, 0.25, 0.8699]], "relaxed_in": "r²SCAN", "starting_structure": "a calculated one from the Materials Project"}, "values": {"magnetic_order": "antiferromagnetic", "kind_of_order_is_decided_in_this_method": true, "net_moment_μB_per_formula_unit": 0.0, "site_moments_μB": {"Np": [3.58, -3.58], "Ir2": [0.03, -0.03]}, "with_spin_orbit": {"sizes_of_spin_moments_μB": {"Np": 3.38}}, "without_it_on_the_same_k_points": {"sizes_of_spin_moments_μB": {"Np": 3.58}}, "list_of_orders_from_another_structure_or_filling": [{"order": "the ground state's order (spins opposed in half of the Np–Np pairs at 4.12 Å, half at 5.62 Å and 3/4 at 5.83 Å)", "energy_meV_per_magnetic_atom": -303}, {"order": "spins opposed in all of the Np–Np pairs at 4.12 Å, half at 5.62 Å and 1/4 at 5.83 Å", "energy_meV_per_magnetic_atom": -181}, {"order": "spins opposed in none of the Np–Np pairs at 4.12 Å, all at 5.62 Å and half at 5.83 Å", "energy_meV_per_magnetic_atom": -14.9}, {"order": "parallel spins", "energy_meV_per_magnetic_atom": 0}]}, "ground_state": {"method": "r²SCAN", "program": "dft", "energy_above_hull_meV_per_atom": 10}, "notes_on_the_results": {"notes": ["By their coarse meshes of k-points, the list's energies can be several meV off.", "The crystal lies 10 meV per atom above another structure of this formula, one built by analogy with a form of UIr₂Si₂, in space group I4/mmm.", "Spins are opposed in half of the Np–Np pairs at 4.14 Å and in half at 5.62 Å. The spins form (100) layers 2.1 Å apart, two up and two down.", "This is the lowest state found from six collinear starts. The list's distances and energies, per Np, are from rougher runs with fewer k-points, on the structure to which parallel spins first relaxed. With the two compared states relaxed and with the full k-points, this state lies 19.5 meV per Np below parallel spins. The list leaves out further states, from +2.9 up.", "Parallel spins gain 302 meV per Np by a distortion that changes the crystal's symmetry, to which an opposed order led, and the comparison allows for that. Much of that gain may come from another filling of the f orbitals, and not from the atoms' moves.", "In its magnetic order, a distortion strains the crystal by up to 1.1% and shifts atoms by up to 0.02 Å, which is averaged out in the structure that is given.", "The list is from before parallel spins gained 302 meV per Np, so its differences hold much of that gain, and aren't couplings of the spins."]}}